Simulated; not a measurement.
{"formula": "TiPtGe", "space_group": "F-43m", "property": "surface energy and band edges", "of": {"face": "(1 1 0)", "termination": "TiPtGe, with TiPtGe at 2.10 Å beneath it as cut"}, "method": {"name": "r²SCAN on a slab, with HSE06 for the band edges that are marked so", "program": "dft", "known_error": "In our tests on ten faces, ionisation energies were on average 0.4 eV off in HSE06 and 0.8 in r²SCAN, and up to 1.1 and 1.7 too low (MgO), and seven faces' affinities 0.3 and 0.4 eV off on average, and up to 0.9 and 1.2; the surface energy is untested."}, "notes": ["The band edges are the crystal's own, and leave out the face's states in the gap.", "The cut breaks 16.0 Ti–Ge (2.97 Å), 8.0 Pt–Ge (2.58 Å) and 8.0 Ti–Pt (2.58 Å) bonds per nm², for the two new faces together.", "The slab is bare and stoichiometric. A learned potential (PET-OMat) chose its cut and starting positions, from which r²SCAN relaxed it, with its middle held. A reconstruction may have been missed.", "The remaining notes are on the crystal's structure and ground state.", "In an intermetallic compound, boride, carbide or silicide of a transition metal, the gap in r²SCAN can be too wide as well as too narrow.", "With spin–orbit coupling a gap in r²SCAN is usually too narrow, so it needn't be nearer the real one than the gap without."], "structure": {"cell": {"a": 5.948}, "sites": [["Ti", "4a", 0, 0, 0], ["Pt", "4c", 0.25, 0.25, 0.25], ["Ge", "4b", 0.5, 0.5, 0.5]], "relaxed_in": "r²SCAN", "starting_structure": "a calculated one from the Materials Project", "slab": {"atoms": 30, "thickness_A": 21.0, "surface_cell": {"a": 4.21, "b": 5.95, "gamma": 90.0}}}, "values": {"surface_energy_J_per_m2": 2.12, "ionisation_energy_eV": 4.63, "electron_affinity_eV": 3.54, "ionisation_energy_hse06_eV": 4.81, "electron_affinity_hse06_eV": 3.18, "gap_at_face_eV": 0.24, "filled_surface_states_above_valence_top_eV": 0.23, "empty_surface_states_below_conduction_bottom_eV": 0.62, "tensile_surface_stress_averaged_over_directions_N_per_m": 1.5, "outer_atoms_move_out_from_slab_middle_A": {"Ti": -0.04, "Pt": -0.13, "Ge": 0.04}}, "ground_state": {"method": "r²SCAN", "program": "dft", "energy_above_hull_meV_per_atom": 0, "magnetic_order": "none"}, "notes_on_the_results": {"notes": ["The values leave out spin–orbit coupling, which takes the crystal's gap from 1.09 to 0.96 eV, and can move both band edges."]}, "run_times": {"this_property": ["The learned potential PET-OMat, first guess at the structure, which DFT may not use (3 atoms): 10 s on 4 vCPUs (AMD EPYC).", "The learned potential PET-OMat, screening and relaxations of candidate slabs, 3 runs (at most 128 atoms): from 31 s (1 face) to 95 s (7 faces) on 16 vCPUs (AMD EPYC), summing to 2.8 min.", "r²SCAN single point, 17 runs: from 8 s (3 atoms, 175 k-points) to 98 s (6 atoms, 2,200 k-points) on 4 vCPUs (Intel Xeon), summing to 9.8 min.", "r²SCAN single point, 4 runs (cell with vacuum): from 14 s (30 atoms, 35 k-points) to 1.8 min (42 atoms, 100 k-points) on 16 vCPUs, summing to 4.2 min.", "r²SCAN relaxation in a fixed cell, 3 runs (cell with vacuum): from 25 s (15 atoms, 16 k-points, 4 steps) to 58 s (21 atoms, 12 k-points, 7 steps) on 4 vCPUs (Intel Xeon), summing to 2.1 min.", "r²SCAN relaxation in a fixed cell, 7 runs (cell with vacuum): from 13 s (30 atoms, 9 k-points, 5 steps) to 95 s (42 atoms, 49 k-points, 3 steps) on 16 vCPUs (Intel Xeon), summing to 4.8 min.", "r²SCAN single point with band energies, 4 runs (cell with vacuum): from 19 s (21 atoms, 49 k-points, bands at 16 k-points) to 1.9 min (42 atoms, 100 k-points, bands at 28 k-points) on 16 vCPUs (Intel Xeon), summing to 5.5 min.", "r²SCAN single point with band energies, 2 runs (3 atoms, bands at 1 k-point): 5 s (5×5×5 k-mesh) and 6 s (7×7×7 k-mesh) on 4 vCPUs (Intel Xeon).", "HSE06 single point with band energies (3 atoms, 7×7×7 k-mesh, bands at 3 k-points): 14 s on 16 vCPUs (AMD EPYC).", "HSE06 single point, 4 runs (cell with vacuum): from 48 s (15 atoms, 25 k-points) to 3.4 min (30 atoms, 16 k-points) on 16 vCPUs (Intel Xeon), summing to 6.9 min.", "Together these used 7.3 vCPU-hours.", "These runs were for 4 cuts of its faces together."]}}